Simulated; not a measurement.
{"material": "Rh₂P on GaAs(001)", "family": "metallic compounds on III–V and II–VI semiconductors", "design": {"semiconductor": "GaAs", "face": "(001)", "contact": "Rh2P"}, "name": "Rh₂P on GaAs(001)", "semiconductor": "GaAs", "semiconductor_face": "(001)", "contact": "Rh2P", "contact_structure": "relaxed from COD 1539071", "contact_space_group": "Fm-3m", "spin": "none, so any magnetic order is left out", "terminating_element": null, "segregated_element": null, "method": "Periodic cells of alternating semiconductor and contact, each with two interfaces and its own orientation of the contact, which takes the strain. The learned potential PET-MAD chose each cell's endings and arrangement. Our DFT code then relaxed all but the semiconductor's middle in r²SCAN (PAW, 480 eV). A barrier joins r²SCAN's Fermi level to the bulk's HSE06 band edges through the electrostatic potential in that middle, with spin–orbit coupling in the valence edge. It and the interface energy are means of the cell's two interfaces. The interface energy is against the bulk semiconductor and the strained contact, whose strain energy is the learned potential's, at the chemical potentials given, which are in the middle of any range that is left free, and against the pure element for any added atoms. That with no reservoir has each cell at the potentials that favour it least, of those that the two crystals allow. A relaxation has settled once its forces are under 0.12 eV/Å and the next step promises under 0.03 eV, or once they are under 0.35 eV/Å and two steps have gained under 0.03 eV.", "check_against_measurements": {"summary": "This method failed its comparison with measurements on such contacts. Against 47 published barriers of cleanly laid contacts on III–V crystals, nearly all pure metals and two on an antimony-covered face, it was 0.30 eV off (root mean square), and 0.19 eV too low on average. The difference between two contacts on one crystal was 0.22 eV off, which is worse than the 0.17 eV of predicting none, though the difference between two semiconductors under one metal did beat that. These compounds, the ordered alloys and interface energies are unchecked. So these values are this method's, and aren't known to be a real contact's.", "properties": {}}, "notes": ["arsenic's chemical potential is against its layers as r²SCAN relaxed them, which lie much further apart than in grey arsenic", "every interface is clean and at 0 K; the search lets the outer 3 to 4 Å of each crystal mix, which for a reactive metal can take up most or all of the contact, as that may be only 11 Å thick", "the search is short and can miss the lowest arrangement, and the barriers have no image lowering or band bending", "the k-mesh is shifted to leave out the zone's centre, so states at a band's very edge aren't sampled; a negative barrier means that the Fermi level lies in the band, and its size is rough", "VASP supplied the band edges' small steps from the k-mesh to the true extrema, and the spin–orbit shift"], "caution": "Some of these results are doubtful; see the notes after them.", "electron_barrier_eV": 0.55, "hole_barrier_eV": 0.68, "hse06_band_gap_eV": 1.23, "interface_energy_J_per_m2": 1.06, "interface_energy_with_no_reservoir_J_per_m2": 1.63, "values_are": "means over the cells", "cells_without_a_result": 0, "barrier_standard_error_eV": 0.21, "barrier_standard_error_is": "from these cells' scatter", "chemical_potentials_against_the_elements_eV": {"Ga": -0.45, "As": -0.45, "Rh": -0.63, "P": -1.27}, "cells": [{"contact_face": "(100)", "contact_strains_percent": [3.0, 3.0], "area_angstrom2": 64.3, "formula": "As36Ga32P20Rh48", "electron_barrier_eV": 0.34, "hole_barrier_eV": 0.89, "interface_energy_J_per_m2": 0.89, "k_mesh": [4, 4, 1], "largest_force_eV_per_angstrom": 0.035, "relaxation_settled": true, "thickest_mixed_layer_angstrom": 0.0, "contact_atoms": 68, "contact_atoms_over_3.6_angstrom_from_the_semiconductors": 52, "structure_from_the_learned_potential": {"lattice_angstrom": [[8.019, 0.0, 0.0], [0.0, 8.019, 0.0], [4.004, -4.003, 39.142]], "species": ["Rh", "Rh", "Rh", "Rh", "Rh", "Rh", "Rh", "Rh", "P", "P", "P", "P", "Rh", "Rh", "Rh", "Rh", "Rh", "Rh", "Rh", "Rh", "As", "As", "As", "As", "Ga", "Ga", "Ga", "Ga", "As", "As", "As", "As", "Ga", "Ga", "Ga", "Ga", "As", "As", "As", "As", "Ga", "Ga", "Ga", "Ga", "As", "As", "As", "As", "Ga", "Ga", "Ga", "Ga", "As", "As", "As", "As", "Ga", "Ga", "Ga", "Ga", "As", "As", "As", "As", "Ga", "Ga", "Ga", "Ga", "As", "As", "As", "As", "Ga", "Ga", "Ga", "Ga", "As", "As", "As", "As", "Ga", "Ga", "Ga", "Ga", "As", "As", "As", "As", "Rh", "Rh", "Rh", "Rh", "Rh", "Rh", "Rh", "Rh", "P", "P", "P", "P", "Rh", "Rh", "Rh", "Rh", "Rh", "Rh", "Rh", "Rh", "P", "P", "P", "P", "Rh", "Rh", "Rh", "Rh", "Rh", "Rh", "Rh", "Rh", "P", "P", "P", "P", "Rh", "Rh", "Rh", "Rh", "Rh", "Rh", "Rh", "Rh", "P", "P", "P", "P"], "cartesian_positions_angstrom": [[0.006, 8.007, -15.495], [4.016, 3.997, -15.495], [0.006, 3.997, -15.495], [4.016, 8.007, -15.495], [2.01, 1.992, -15.474], [6.02, 6.002, -15.474], [2.01, 6.002, -15.474], [6.02, 1.992, -15.474], [2.01, 8.008, -14.127], [2.01, 3.999, -14.127], [6.02, 8.008, -14.127], [6.02, 3.999, -14.127], [4.014, 8.008, -12.768], [0.004, 3.998, -12.768], [0.004, 8.008, -12.768], [4.014, 3.998, -12.768], [2.009, 1.992, -12.747], [6.019, 6.001, -12.747], [2.009, 6.001, -12.747], [6.019, 1.992, -12.747], [4.013, 1.993, -11.392], [4.013, 6.003, -11.392], [0.003, 6.003, -11.392], [0.003, 1.993, -11.392], [2.008, 6.01, -9.902], [6.018, 2.0, -9.902], [6.018, 6.009, -9.902], [2.008, 2.0, -9.902], [6.016, 8.014, -8.53], [2.007, 8.014, -8.53], [2.007, 4.004, -8.53], [6.016, 4.004, -8.53], [4.011, 4.008, -7.092], [0.001, 4.008, -7.092], [0.001, -0.001, -7.093], [4.011, -0.001, -7.092], [4.01, 6.013, -5.686], [4.01, 2.002, -5.686], [8.02, 6.013, -5.686], [8.02, 2.002, -5.686], [6.015, 2.005, -4.253], [6.015, 6.015, -4.253], [2.005, 2.005, -4.253], [2.005, 6.015, -4.253], [6.015, 4.01, -2.835], [6.015, 0.0, -2.835], [2.005, 4.01, -2.835], [2.005, 0.0, -2.835], [0.0, 0.0, -1.418], [0.0, 4.01, -1.418], [4.01, 0.0, -1.418], [4.01, 4.01, -1.418], [0.0, 2.005, 0.0], [0.0, 6.015, 0.0], [4.01, 2.005, 0.0], [4.01, 6.015, 0.0], [2.005, 6.015, 1.418], [2.005, 2.005, 1.418], [6.015, 6.015, 1.418], [6.015, 2.005, 1.418], [2.005, 0.0, 2.835], [2.005, 4.01, 2.835], [6.015, 0.0, 2.835], [6.015, 4.01, 2.835], [4.01, 4.01, 4.253], [4.01, 0.0, 4.253], [8.019, 4.01, 4.253], [8.019, 0.0, 4.253], [4.009, 6.014, 5.685], [4.009, 2.004, 5.685], [8.019, 6.014, 5.685], [8.019, 2.004, 5.685], [6.014, 2.008, 7.093], [2.004, 2.008, 7.093], [2.004, 6.018, 7.093], [6.014, 6.018, 7.093], [2.006, 4.012, 8.531], [6.015, 4.012, 8.531], [2.006, 0.002, 8.531], [6.015, 0.002, 8.531], [0.001, 4.011, 9.904], [4.011, 4.011, 9.904], [0.001, 8.02, 9.904], [4.011, 8.02, 9.904], [-0.004, 2.005, 11.395], [4.005, 6.015, 11.395], [-0.004, 6.015, 11.395], [4.005, 2.005, 11.395], [-0.004, 4.009, 12.75], [4.006, 8.019, 12.75], [4.006, 4.009, 12.75], [-0.004, 8.019, 12.75], [6.01, 6.013, 12.774], [2.0, 2.003, 12.774], [2.0, 6.013, 12.774], [6.01, 2.003, 12.774], [2.001, 4.009, 14.129], [6.011, 4.009, 14.129], [6.011, 8.018, 14.129], [2.001, 8.018, 14.129], [-0.003, 4.006, 15.477], [4.007, 4.006, 15.477], [4.007, 8.016, 15.477], [-0.003, 8.016, 15.477], [2.003, 6.01, 15.5], [2.003, 2.001, 15.5], [6.012, 6.01, 15.5], [6.012, 2.001, 15.5], [-0.003, 6.012, 16.852], [-0.003, 2.002, 16.852], [4.007, 6.012, 16.852], [4.007, 2.002, 16.852], [2.002, 6.011, 18.221], [2.002, 2.001, 18.221], [6.012, 6.011, 18.221], [6.012, 2.001, 18.221], [-0.002, 8.015, 18.202], [-0.002, 4.005, 18.202], [4.008, 8.015, 18.202], [4.008, 4.005, 18.202], [6.013, 4.007, 19.572], [6.013, 8.017, 19.572], [2.003, 4.007, 19.572], [2.003, 8.017, 19.572], [-0.002, 4.005, 20.925], [-0.002, 8.015, 20.925], [4.008, 4.005, 20.925], [4.008, 8.015, 20.925], [6.013, 6.009, 20.944], [6.013, 2.0, 20.944], [2.003, 6.009, 20.944], [2.003, 2.0, 20.944], [4.009, 2.001, 22.291], [4.009, 6.01, 22.291], [-0.001, 2.001, 22.291], [-0.001, 6.01, 22.291]]}, "structure_relaxed_in_r2scan": {"lattice_angstrom": [[8.019, 0.0, 0.0], [0.0, 8.019, 0.0], [4.004, -4.001, 39.094]], "species": ["Rh", "Rh", "Rh", "Rh", "Rh", "Rh", "Rh", "Rh", "P", "P", "P", "P", "Rh", "Rh", "Rh", "Rh", "Rh", "Rh", "Rh", "Rh", "As", "As", "As", "As", "Ga", "Ga", "Ga", "Ga", "As", "As", "As", "As", "Ga", "Ga", "Ga", "Ga", "As", "As", "As", "As", "Ga", "Ga", "Ga", "Ga", "As", "As", "As", "As", "Ga", "Ga", "Ga", "Ga", "As", "As", "As", "As", "Ga", "Ga", "Ga", "Ga", "As", "As", "As", "As", "Ga", "Ga", "Ga", "Ga", "As", "As", "As", "As", "Ga", "Ga", "Ga", "Ga", "As", "As", "As", "As", "Ga", "Ga", "Ga", "Ga", "As", "As", "As", "As", "Rh", "Rh", "Rh", "Rh", "Rh", "Rh", "Rh", "Rh", "P", "P", "P", "P", "Rh", "Rh", "Rh", "Rh", "Rh", "Rh", "Rh", "Rh", "P", "P", "P", "P", "Rh", "Rh", "Rh", "Rh", "Rh", "Rh", "Rh", "Rh", "P", "P", "P", "P", "Rh", "Rh", "Rh", "Rh", "Rh", "Rh", "Rh", "Rh", "P", "P", "P", "P"], "cartesian_positions_angstrom": [[0.004, 8.008, -15.493], [4.013, 3.998, -15.493], [0.004, 3.998, -15.493], [4.013, 8.008, -15.493], [2.009, 1.993, -15.456], [6.018, 6.003, -15.456], [2.009, 6.003, -15.456], [6.018, 1.993, -15.456], [2.008, 8.009, -14.126], [2.008, 3.999, -14.126], [6.018, 8.009, -14.126], [6.018, 3.999, -14.126], [4.012, 8.009, -12.757], [0.003, 3.999, -12.757], [0.003, 8.009, -12.757], [4.012, 3.999, -12.757], [2.007, 1.994, -12.749], [6.017, 6.004, -12.749], [2.007, 6.004, -12.749], [6.017, 1.994, -12.749], [4.012, 1.994, -11.368], [4.012, 6.004, -11.368], [0.002, 6.004, -11.368], [0.002, 1.994, -11.368], [2.007, 6.009, -9.926], [6.017, 2.0, -9.926], [6.017, 6.009, -9.926], [2.007, 2.0, -9.926], [6.015, 8.014, -8.526], [2.006, 8.014, -8.525], [2.006, 4.005, -8.525], [6.016, 4.005, -8.525], [4.011, 4.007, -7.107], [0.001, 4.007, -7.107], [0.001, -0.003, -7.108], [4.011, -0.003, -7.108], [4.01, 6.012, -5.677], [4.01, 2.002, -5.677], [8.02, 6.012, -5.677], [8.02, 2.002, -5.677], [6.015, 2.005, -4.253], [6.015, 6.015, -4.253], [2.005, 2.005, -4.253], [2.005, 6.015, -4.253], [6.015, 4.01, -2.835], [6.015, 0.0, -2.835], [2.005, 4.01, -2.835], [2.005, 0.0, -2.835], [0.0, 0.0, -1.418], [0.0, 4.01, -1.418], [4.01, 0.0, -1.418], [4.01, 4.01, -1.418], [0.0, 2.005, 0.0], [0.0, 6.015, 0.0], [4.01, 2.005, 0.0], [4.01, 6.015, 0.0], [2.005, 6.015, 1.418], [2.005, 2.005, 1.418], [6.015, 6.015, 1.418], [6.015, 2.005, 1.418], [2.005, 0.0, 2.835], [2.005, 4.01, 2.835], [6.015, 0.0, 2.835], [6.015, 4.01, 2.835], [4.01, 4.01, 4.253], [4.01, 0.0, 4.253], [8.019, 4.01, 4.253], [8.019, 0.0, 4.253], [4.009, 6.015, 5.678], [4.009, 2.005, 5.678], [8.019, 6.015, 5.678], [8.019, 2.005, 5.678], [6.014, 2.006, 7.108], [2.004, 2.006, 7.108], [2.004, 6.016, 7.108], [6.014, 6.016, 7.108], [2.003, 4.011, 8.527], [6.013, 4.011, 8.527], [2.003, 0.001, 8.527], [6.013, 0.001, 8.527], [-0.002, 4.011, 9.93], [4.008, 4.011, 9.93], [-0.002, 8.02, 9.93], [4.008, 8.02, 9.93], [-0.004, 2.006, 11.374], [4.005, 6.016, 11.374], [-0.004, 6.016, 11.374], [4.005, 2.006, 11.374], [-0.004, 4.011, 12.756], [4.005, 8.02, 12.756], [4.006, 4.011, 12.756], [-0.004, 8.02, 12.756], [6.01, 6.015, 12.764], [2.001, 2.005, 12.764], [2.001, 6.015, 12.764], [6.01, 2.005, 12.764], [2.001, 4.009, 14.134], [6.01, 4.009, 14.134], [6.01, 8.019, 14.134], [2.001, 8.019, 14.134], [-0.004, 4.009, 15.464], [4.006, 4.009, 15.464], [4.006, 8.018, 15.464], [-0.004, 8.018, 15.464], [2.001, 6.014, 15.502], [2.001, 2.004, 15.502], [6.011, 6.013, 15.502], [6.011, 2.004, 15.502], [-0.004, 6.013, 16.834], [-0.004, 2.003, 16.834], [4.006, 6.013, 16.834], [4.006, 2.003, 16.834], [2.002, 6.012, 18.208], [2.002, 2.003, 18.208], [6.011, 6.012, 18.208], [6.011, 2.003, 18.208], [-0.003, 8.017, 18.184], [-0.003, 4.008, 18.184], [4.006, 8.017, 18.184], [4.006, 4.008, 18.184], [6.012, 4.007, 19.552], [6.012, 8.017, 19.552], [2.002, 4.007, 19.552], [2.002, 8.017, 19.552], [-0.003, 4.007, 20.896], [-0.003, 8.017, 20.896], [4.007, 4.007, 20.896], [4.007, 8.017, 20.896], [6.012, 6.012, 20.92], [6.012, 2.002, 20.92], [2.002, 6.012, 20.92], [2.002, 2.002, 20.92], [4.007, 2.002, 22.27], [4.007, 6.012, 22.27], [-0.003, 2.002, 22.27], [-0.003, 6.012, 22.27]]}}, {"contact_face": "(110)", "contact_strains_percent": [3.0, -2.9], "area_angstrom2": 64.3, "formula": "As28Ga33P21Rh42", "electron_barrier_eV": 0.75, "hole_barrier_eV": 0.47, "interface_energy_J_per_m2": 1.23, "rough_electron_barriers_at_the_semiconductors_upper_and_lower_faces_from_the_field_in_its_middle_eV": [0.85, 0.66], "k_mesh": [6, 2, 1], "largest_force_eV_per_angstrom": 0.041, "relaxation_settled": true, "thickest_mixed_layer_angstrom": 0.0, "contact_atoms": 63, "contact_atoms_over_3.6_angstrom_from_the_semiconductors": 41, "structure_from_the_learned_potential": {"lattice_angstrom": [[4.01, 4.01, 0.0], [-8.019, 8.019, 0.0], [0.654, -0.661, 35.716]], "species": ["Rh", "Rh", "Rh", "Rh", "Rh", "Rh", "P", "P", "P", "P", "P", "P", "Rh", "Rh", "Rh", "Rh", "Rh", "Rh", "Ga", "Ga", "Ga", "Ga", "As", "As", "As", "As", "Ga", "Ga", "Ga", "Ga", "As", "As", "As", "As", "Ga", "Ga", "Ga", "Ga", "As", "As", "As", "As", "Ga", "Ga", "Ga", "Ga", "As", "As", "As", "As", "Ga", "Ga", "Ga", "Ga", "As", "As", "As", "As", "Ga", "Ga", "Ga", "Ga", "As", "As", "As", "As", "Ga", "Ga", "Ga", "Ga", "As", "As", "As", "As", "Ga", "Ga", "Ga", "Ga", "Ga", "Rh", "Rh", "Rh", "Rh", "Rh", "Rh", "P", "P", "P", "Rh", "Rh", "P", "P", "P", "Rh", "Rh", "Rh", "Rh", "P", "P", "P", "Rh", "Rh", "Rh", "Rh", "Rh", "Rh", "P", "P", "P", "Rh", "Rh", "Rh", "Rh", "Rh", "Rh", "P", "P", "P", "Rh", "Rh", "Rh", "Rh", "Rh", "Rh"], "cartesian_positions_angstrom": [[-2.985, 4.997, -13.957], [-1.0, 6.997, -13.957], [-0.363, 2.357, -13.891], [-3.631, 9.644, -13.886], [-5.632, 7.652, -13.872], [1.638, 4.352, -13.871], [-0.676, 4.665, -13.861], [-3.312, 7.338, -13.859], [-6.007, 10.014, -13.821], [0.012, 8.005, -12.134], [-6.662, 6.668, -12.026], [2.672, 5.332, -12.027], [-4.96, 11.026, -11.936], [-7.049, 9.0, -11.936], [-1.711, 3.709, -11.84], [0.272, 5.774, -11.825], [-4.262, 6.225, -11.83], [-2.276, 8.283, -11.837], [-2.002, 5.999, -10.443], [-6.012, 10.022, -9.958], [1.472, 5.96, -9.718], [-5.47, 6.056, -9.724], [-2.003, 7.937, -8.642], [-2.001, 4.079, -8.636], [-5.996, 8.059, -8.447], [1.991, 3.957, -8.441], [-4.009, 4.007, -7.164], [-3.953, 8.034, -7.09], [-0.054, 3.99, -7.085], [-8.017, 8.015, -7.041], [-0.013, 2.006, -5.657], [-0.008, 6.022, -5.696], [-4.002, 6.001, -5.697], [-3.994, 10.015, -5.657], [-6.015, 6.015, -4.253], [2.005, 2.005, -4.253], [2.005, 6.015, -4.253], [-2.005, 6.015, -4.253], [-6.015, 8.019, -2.835], [2.005, 4.01, -2.835], [-2.005, 4.01, -2.835], [-2.005, 8.019, -2.835], [-4.01, 4.01, -1.418], [-4.01, 8.019, -1.418], [4.01, 4.01, -1.418], [0.0, 4.01, -1.418], [-4.01, 6.015, 0.0], [-4.01, 10.024, 0.0], [0.0, 2.005, 0.0], [0.0, 6.015, 0.0], [2.005, 6.015, 1.418], [-2.005, 6.015, 1.418], [-6.015, 6.015, 1.418], [2.005, 2.005, 1.418], [-2.005, 4.01, 2.835], [-2.005, 8.019, 2.835], [-6.015, 8.019, 2.835], [2.005, 4.01, 2.835], [4.01, 4.01, 4.253], [0.0, 4.01, 4.253], [0.0, 8.019, 4.253], [-4.01, 8.019, 4.253], [-0.01, 1.988, 5.709], [0.009, 6.03, 5.708], [-4.003, 6.014, 5.642], [-4.021, 10.024, 5.642], [-6.018, 6.017, 7.023], [-2.02, 6.047, 7.09], [-6.002, 9.997, 7.096], [2.003, 6.016, 7.178], [-2.188, 8.077, 8.508], [-5.833, 7.962, 8.512], [-1.997, 4.098, 8.572], [1.99, 3.925, 8.581], [-4.136, 4.54, 9.645], [-3.889, 11.505, 9.648], [-4.004, 8.009, 10.386], [-1.306, 5.179, 10.774], [1.309, 2.823, 10.779], [-3.732, 5.73, 11.764], [-4.288, 10.299, 11.762], [-6.399, 8.395, 11.805], [-1.62, 7.631, 11.818], [0.973, 5.046, 11.99], [-0.979, 2.965, 11.996], [-6.014, 6.01, 12.091], [3.321, 4.651, 12.122], [-3.32, 3.364, 12.131], [-5.02, 7.028, 13.905], [-3.004, 9.007, 13.906], [-2.681, 6.706, 13.92], [0.001, 4.004, 13.93], [-5.341, 9.331, 13.919], [2.354, 3.625, 13.933], [-2.355, 4.385, 13.946], [0.356, 1.63, 13.972], [-0.355, 6.376, 13.98], [-6.022, 6.017, 15.934], [-0.656, 0.645, 15.931], [-3.352, 3.352, 15.926], [-1.698, 7.7, 15.919], [-4.341, 10.33, 15.901], [1.008, 4.993, 15.89], [-0.998, 3.0, 15.89], [-3.694, 5.705, 15.904], [-6.329, 8.335, 15.918], [-5.348, 9.347, 17.909], [0.004, 3.998, 17.866], [-2.686, 6.692, 17.882], [-5.026, 7.014, 17.906], [0.336, 1.647, 17.879], [-2.345, 4.343, 17.854], [-0.333, 6.343, 17.858], [-3.019, 9.037, 17.9], [2.351, 3.658, 17.882], [-0.68, 0.663, 19.847], [-3.342, 3.335, 19.792], [-6.012, 6.012, 19.858], [-4.356, 10.348, 19.905], [0.991, 4.994, 19.834], [-1.676, 7.677, 19.831], [-3.667, 5.68, 19.845], [-6.351, 8.357, 19.902], [-1.001, 3.001, 19.822]]}, "structure_relaxed_in_r2scan": {"lattice_angstrom": [[4.01, 4.01, 0.0], [-8.019, 8.019, 0.0], [0.643, -0.643, 35.634]], "species": ["Rh", "Rh", "Rh", "Rh", "Rh", "Rh", "P", "P", "P", "P", "P", "P", "Rh", "Rh", "Rh", "Rh", "Rh", "Rh", "Ga", "Ga", "Ga", "Ga", "As", "As", "As", "As", "Ga", "Ga", "Ga", "Ga", "As", "As", "As", "As", "Ga", "Ga", "Ga", "Ga", "As", "As", "As", "As", "Ga", "Ga", "Ga", "Ga", "As", "As", "As", "As", "Ga", "Ga", "Ga", "Ga", "As", "As", "As", "As", "Ga", "Ga", "Ga", "Ga", "As", "As", "As", "As", "Ga", "Ga", "Ga", "Ga", "As", "As", "As", "As", "Ga", "Ga", "Ga", "Ga", "Ga", "Rh", "Rh", "Rh", "Rh", "Rh", "Rh", "P", "P", "P", "Rh", "Rh", "P", "P", "P", "Rh", "Rh", "Rh", "Rh", "P", "P", "P", "Rh", "Rh", "Rh", "Rh", "Rh", "Rh", "P", "P", "P", "Rh", "Rh", "Rh", "Rh", "Rh", "Rh", "P", "P", "P", "Rh", "Rh", "Rh", "Rh", "Rh", "Rh"], "cartesian_positions_angstrom": [[-2.941, 4.963, -13.889], [-1.011, 6.993, -13.898], [-0.344, 2.39, -13.816], [-3.631, 9.577, -13.834], [-5.616, 7.616, -13.816], [1.636, 4.368, -13.8], [-0.658, 4.676, -13.876], [-3.303, 7.288, -13.866], [-6.0, 10.0, -13.792], [0.022, 7.986, -12.108], [-6.658, 6.614, -12.038], [2.688, 5.348, -12.012], [-4.924, 11.036, -11.919], [-7.054, 8.97, -11.901], [-1.731, 3.668, -11.717], [0.222, 5.755, -11.758], [-4.216, 6.211, -11.778], [-2.241, 8.278, -11.734], [-2.0, 5.992, -10.378], [-6.008, 10.054, -9.98], [1.456, 5.974, -9.693], [-5.446, 6.065, -9.704], [-2.045, 7.955, -8.637], [-1.971, 4.081, -8.612], [-6.005, 8.085, -8.458], [1.982, 3.962, -8.429], [-4.018, 4.014, -7.182], [-3.976, 8.052, -7.084], [-0.042, 3.988, -7.062], [-8.018, 8.022, -7.052], [-0.014, 2.002, -5.649], [-0.004, 6.034, -5.692], [-4.011, 6.007, -5.699], [-3.995, 10.028, -5.653], [-6.015, 6.015, -4.253], [2.005, 2.005, -4.253], [2.005, 6.015, -4.253], [-2.005, 6.015, -4.253], [-6.015, 8.019, -2.835], [2.005, 4.01, -2.835], [-2.005, 4.01, -2.835], [-2.005, 8.019, -2.835], [-4.01, 4.01, -1.418], [-4.01, 8.019, -1.418], [4.01, 4.01, -1.418], [0.0, 4.01, -1.418], [-4.01, 6.015, 0.0], [-4.01, 10.024, 0.0], [0.0, 2.005, 0.0], [0.0, 6.015, 0.0], [2.005, 6.015, 1.418], [-2.005, 6.015, 1.418], [-6.015, 6.015, 1.418], [2.005, 2.005, 1.418], [-2.005, 4.01, 2.835], [-2.005, 8.019, 2.835], [-6.015, 8.019, 2.835], [2.005, 4.01, 2.835], [4.01, 4.01, 4.253], [0.0, 4.01, 4.253], [0.0, 8.019, 4.253], [-4.01, 8.019, 4.253], [-0.019, 1.988, 5.694], [0.02, 6.029, 5.694], [-3.995, 6.014, 5.648], [-4.023, 10.022, 5.647], [-6.014, 6.01, 7.034], [-2.0, 6.035, 7.093], [-6.018, 9.995, 7.09], [2.005, 6.01, 7.175], [-2.161, 8.06, 8.516], [-5.862, 7.969, 8.511], [-1.967, 4.079, 8.562], [1.967, 3.929, 8.558], [-4.089, 4.547, 9.66], [-3.932, 11.48, 9.657], [-4.015, 8.009, 10.315], [-1.36, 5.191, 10.816], [1.371, 2.833, 10.824], [-3.72, 5.846, 11.737], [-4.295, 10.165, 11.728], [-6.52, 8.364, 11.674], [-1.514, 7.668, 11.685], [0.968, 5.057, 11.991], [-0.974, 2.97, 11.991], [-6.014, 6.013, 12.109], [3.301, 4.672, 12.153], [-3.31, 3.353, 12.168], [-5.044, 7.066, 13.884], [-2.979, 8.978, 13.893], [-2.72, 6.703, 14.02], [0.003, 4.003, 13.946], [-5.306, 9.338, 14.014], [2.362, 3.6, 13.894], [-2.362, 4.414, 13.916], [0.397, 1.603, 13.945], [-0.4, 6.41, 13.96], [-6.028, 6.021, 15.97], [-0.646, 0.65, 15.923], [-3.355, 3.347, 15.914], [-1.706, 7.714, 15.939], [-4.322, 10.348, 15.89], [1.019, 4.996, 15.847], [-0.998, 2.998, 15.851], [-3.721, 5.702, 15.893], [-6.319, 8.331, 15.932], [-5.353, 9.351, 17.914], [0.008, 3.997, 17.837], [-2.687, 6.688, 17.88], [-5.016, 7.018, 17.915], [0.339, 1.659, 17.855], [-2.337, 4.346, 17.816], [-0.328, 6.33, 17.822], [-3.043, 9.045, 17.902], [2.346, 3.66, 17.859], [-0.683, 0.674, 19.822], [-3.337, 3.33, 19.751], [-6.014, 6.007, 19.836], [-4.356, 10.368, 19.9], [0.995, 5.011, 19.805], [-1.665, 7.678, 19.786], [-3.66, 5.654, 19.827], [-6.366, 8.364, 19.888], [-1.002, 3.002, 19.782]]}}], "notes_on_the_results": {"notes": ["in cell 1 the two interfaces together are rich in the semiconductor's anions, as the search could choose among a face's endings and add atoms; a real contact with fewer to draw on could have another barrier", "the search could add or remove atoms at the chemical potentials given, as if from a reservoir, and the interface energy includes what that gained; had the two crystals been their only source, with pure elements left over, the same cells would give 1.63 J/m², or less if those elements reacted in turn", "the calculated gap is 0.2 to 0.4 eV narrower than the measured one"]}, "run_times": ["structure search with the learned potential PET-MAD, 3 runs (124 to 170 atoms): 456 to 821 s each on 16 vCPUs (AMD EPYC, Intel Xeon).", "r²SCAN relaxation in our DFT code, 2 runs (124 to 136 atoms): 134 to 447 s each on 16 vCPUs (AMD EPYC).", "r²SCAN single point in our DFT code (136 atoms): 810 s on 16 vCPUs (AMD EPYC).", "r²SCAN single point in our DFT code (124 atoms): 134 s on 16 vCPUs (AMD EPYC)."]}